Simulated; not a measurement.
{"formula": "Y2Cu2O2TeSe", "space_group": "P4mm", "property": "electric field gradients and quadrupole couplings", "method": {"name": "r²SCAN", "program": "dft", "known_error": "In our tests on 74 crystals, 83 quadrupole couplings of various elements lay typically 10% from the measured ones, and within 25% four times in five, though small ones can be far off."}, "notes": ["The gradients are for atoms at rest. Vzz is the tensor's principal value of largest size. A coupling is the size of eQVzz/h, for the isotope's tabulated quadrupole moment Q (Stone, IAEA, INDC(NDS)-0833, 2021). A site's number counts its element's sites in the structure's order.", "Spin–orbit coupling is left out, which can move the gradients at and beside Te. In our tests it moved some heavy elements' by next to nothing, and Bi's in Bi₂Se₃ by over half.", "The remaining notes are on the crystal's structure and ground state.", "r²SCAN puts Cu's and Ag's filled d levels too high, so such a compound's gap is typically 0.6 to 1.1 eV too narrow, and can close.", "With spin–orbit coupling a gap in r²SCAN is usually too narrow, so it needn't be nearer the real one than the gap without."], "values": {"sites": {"Y1": {"Vzz_1e21_V_per_m2": 8.17, "asymmetry": 0.0}, "Y2": {"Vzz_1e21_V_per_m2": 8.0, "asymmetry": 0.0}, "Cu": {"Vzz_1e21_V_per_m2": 1.1, "asymmetry": 0.2, "Vzz_axis": "at right angles to c", "isotope": "63Cu", "quadrupole_coupling_size_MHz": 5.83, "highest_NQR_line_MHz": 2.93}, "O": {"Vzz_1e21_V_per_m2": 0.67, "asymmetry": 0.69, "isotope": "17O", "quadrupole_coupling_size_MHz": 0.415, "highest_NQR_line_MHz": 0.116}, "Te": {"Vzz_1e21_V_per_m2": 15.2, "asymmetry": 0.0}, "Se": {"Vzz_1e21_V_per_m2": -0.54, "asymmetry": 0.0}}}, "structure": {"cell": {"a": 3.929, "c": 9.057}, "sites": [["Y", "1a", 0, 0, 0], ["Y", "1b", 0.5, 0.5, 0.241], ["Cu", "2c", 0.5, 0, 0.6492], ["O", "2c", 0.5, 0, 0.1207], ["Te", "1a", 0, 0, 0.4505], ["Se", "1b", 0.5, 0.5, 0.8176]], "relaxed_in": "r²SCAN", "starting_structure": "a calculated one from the Open Quantum Materials Database"}, "ground_state": {"method": "r²SCAN", "program": "dft", "energy_above_hull_meV_per_atom": 67, "magnetic_order": "none"}, "notes_on_the_results": {"notes": ["By Löwdin's projections, Cu's d orbitals hold 9.85 electrons, and dxy + dx²−y² − (dxz + dyz)/2 − dz² is 0.00, with z along the axis of Vzz. These counts move charge from anions to cations, so they compare only between sites with like neighbours, and to about 0.03 electron. A positive imbalance makes Vzz more positive, but uneven p orbitals, which aren't counted, often outweigh it."]}, "run_times": {"this_property": ["r²SCAN single point with electric field gradients (8 atoms, 256 k-points): 20 s on 4 vCPUs (AMD EPYC).", "r²SCAN single point (8 atoms, 256 k-points): 20 s on 4 vCPUs (AMD EPYC).", "Together these used 2.7 vCPU-minutes."]}}